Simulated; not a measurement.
{"material": "R-3m PtCoO₂(01-12) on R32 Ni₃Se₂(10-11)", "family": "joints between two conductors", "design": {"substrate": "Ni3Se2", "film": "PtCoO2", "fit": 1}, "method": "One abrupt interface between two stoichiometric slabs in vacuum, at 0 K, with the film strained to the substrate. Indices are on the axes of each space group's standard setting. Each crystal was relaxed beforehand in r²SCAN+rVV10 in VASP. The learned potential PET-MAD ranked its faces and endings, and with D3 chose the arrangement, and but for magnetic metals and some other magnets set the film's thinning and inner displacements and each slab's far face, which DFT holds as they are. r²SCAN+rVV10 in our DFT code (PAW, 480 eV, dipole correction) relaxed up to 6 Å on each side of the interface, and the same atoms of each slab alone, for up to three pairs of endings. The values are those of the pair with the highest work of separation less the cost of its two cuts, which is the potential's less what the bare slabs gain in DFT.", "check_against_measurements": {"summary": "The works were compared with published values for 30 pairs. The 6 pairs of solid elements, whose values rest on estimated surface energies, were 0.27 J/m² off (root mean square), but the 24 of a metal on a carbide, nitride or boride, mostly measured as liquid drops and then raised by 28% (the median by which the solid metals' calculated surface energies exceed their liquids' measured surface tensions), were 1.3 J/m² too high on average, and their differences hardly beat predicting none (1.15 against 1.26 J/m²). The work functions of 41 faces, nearly all of elements, were 0.31 eV off, and 0.11 eV too low on average. Works between other compounds, and the distance, are unchecked. About a fifth of the library was added after this comparison: most of its magnets, ordered alloys and semimetals, every crystal of over 24 atoms, and those with Pr, Nd or a noble gas.", "properties": {"work of separation": {"bar": "missed, with an error in a change of 1.18 J/m², against a bar of 0.45 and 1.44 for predicting no change", "least_change_taken_as_resolved": "1.45 J/m²"}, "contact potential": {"bar": "missed, with an error in a change of 0.41 eV, against a bar of 0.30 and 0.82 for predicting no change", "least_change_taken_as_resolved": "0.45 eV"}}}, "warnings": ["Nothing tests how far the two crystals would react in time, or whether this interface could be grown. Other faces, endings or oxygen contents can give very different values."], "substrate": {"formula": "Ni3Se2", "space_group": "R32", "lattice_lengths_A": [5.96, 5.96, 7.173], "face": "(10-11)", "cells_in_the_ending": 1, "outer_planes_before_relaxing": "NiSe, Ni at 1.1 Å, NiSe at 2.1 Å", "on_the_relaxed_bare_face": "each element's outermost atom lies at a depth of 0.0 Å for Se and 0.3 Å for Ni", "bare_work_function_eV": 4.63}, "film": {"formula": "PtCoO2", "space_group": "R-3m", "lattice_lengths_A": [2.815, 2.815, 17.819], "face": "(01-12)", "cells_in_the_ending": 1, "outer_planes_before_relaxing": "O, PtCo at 0.5 Å, O at 1.1 Å, O at 2.4 Å", "on_the_relaxed_bare_face": "each element's outermost atom lies at a depth of 0.0 Å for O, 0.5 Å for Co and 0.6 Å for Pt", "note": "The lattice lengths are the unstrained crystal's, and the bare levels the strained film's.", "bare_work_function_eV": 5.11}, "fit": "2 cells of PtCoO₂(01-12) on 2 of Ni₃Se₂(10-11), with [2-1-10] along [10-1-2], in 35.1 Å² and 70 atoms; the film is strained by +4.6% and −3.2% in the plane and +0.1% along its normal", "values": {"work_of_separation_J_per_m2": 1.42, "shortest_distance_across_A": 1.94, "contact_potential_eV": 0.48}, "standard_errors": {}, "definitions": {"work_of_separation_J_per_m2": "The energy to part the interface into two relaxed slabs, with the film still strained.", "shortest_distance_across_A": "The shortest distance between an atom of the substrate and one of the film.", "contact_potential_eV": "The film's work function less the substrate's, on the bare faces that join."}, "search": ["the learned potential PET-MAD, with D3's dispersion, relaxed 32 placings, and has a work of separation of 1.68 J/m² for this one", "Ni₃Se₂ ends, before relaxing and in one cell of its face, in NiSe, Ni at 1.1 Å, NiSe at 2.1 Å", "PtCoO₂ ends, before relaxing and in one cell of its face, in O, PtCo at 0.5 Å, O at 1.1 Å, O at 2.4 Å"], "other_endings": [], "bonding": "shortest distance across 1.94 Å (O–Ni, the film's atom first); contacts within 1.17 times their covalent radii and 0.7 Å of both atoms' shortest: O–Ni 2.8 per nm² at 1.94 Å, Co–Se 2.8 per nm² at 2.36 Å, Co–Ni 2.8 per nm² at 2.58 Å, Pt–Ni 2.8 per nm² at 2.60 Å, Pt–Se 5.7 per nm² at 2.84–2.87 Å", "structure": {"cell_A": [[4.142, 4.19, 0.0], [-4.238, 4.19, 0.0], [0.0, 0.0, 35.84]], "symbols": "Se Ni Ni Ni Se Se Ni Ni Ni Se Se Ni Ni Ni Se Se Ni Ni Ni Se Se Ni Ni Ni Se Se Ni Ni Ni Se O Co Pt O O Co Pt O O Co Pt O O Co Pt O O Co Pt O O Co Pt O O Co Pt O O Co Pt O O Co Pt O O Co Pt O", "substrate_atoms": 30, "positions_from_the_learned_potential_A": [[-3.29, 5.05, 6.54], [-0.04, 7.13, 6.84], [-1.19, 5.08, 7.68], [0.93, 4.16, 8.78], [-1.25, 7.19, 8.8], [1.02, 1.04, 10.82], [-0.14, 7.29, 10.85], [-1.15, 5.18, 11.9], [0.95, 4.15, 12.93], [3.01, 3.06, 12.97], [-3.19, 5.17, 15.04], [-0.15, 7.28, 15.03], [-1.15, 5.21, 16.1], [-3.17, 3.95, 17.13], [2.92, 3.15, 17.1], [0.9, 5.05, 6.54], [0.01, 2.94, 6.84], [3.0, 5.08, 7.68], [-3.26, 4.16, 8.78], [-1.21, 3.0, 8.8], [0.97, 5.23, 10.82], [-0.09, 3.1, 10.85], [3.04, 5.18, 11.9], [-3.24, 4.13, 12.93], [-1.15, 3.07, 12.98], [1.0, 5.28, 14.99], [-0.02, 3.12, 15.03], [-1.02, 1.04, 16.11], [0.99, 4.32, 17.12], [-0.95, 3.08, 17.17], [-0.03, 4.15, 29.3], [-0.34, 2.39, 28.78], [-1.34, 5.45, 28.72], [1.52, 2.63, 28.29], [-0.66, 2.7, 26.99], [1.14, 2.99, 26.47], [-2.01, 4.04, 26.43], [0.87, 1.19, 25.93], [0.76, 3.37, 24.66], [0.49, 1.56, 24.13], [-0.59, 4.71, 24.13], [-1.95, 6.05, 23.6], [0.11, 1.95, 22.33], [1.92, 2.24, 21.79], [-1.25, 3.28, 21.82], [-2.6, 4.62, 21.29], [1.55, 2.6, 19.98], [-2.93, 4.96, 19.48], [0.19, 3.98, 19.54], [-1.16, 5.27, 19.0], [2.04, 6.24, 29.3], [1.73, 4.48, 28.78], [0.73, 7.54, 28.72], [3.59, 4.72, 28.29], [1.41, 4.8, 26.99], [3.21, 5.09, 26.47], [0.06, 6.13, 26.43], [2.94, 3.28, 25.93], [2.83, 5.47, 24.66], [2.56, 3.66, 24.13], [1.48, 6.8, 24.13], [0.13, 8.14, 23.6], [2.18, 4.04, 22.33], [3.98, 4.33, 21.79], [0.83, 5.38, 21.81], [-0.52, 6.72, 21.27], [3.6, 4.7, 19.96], [-0.88, 7.06, 19.42], [2.22, 6.02, 19.46], [-3.23, 3.21, 18.9]], "relaxed_positions_A": [[-3.29, 5.05, 6.54], [-0.04, 7.13, 6.84], [-1.19, 5.08, 7.68], [0.93, 4.16, 8.78], [-1.25, 7.19, 8.8], [1.02, 1.04, 10.82], [-0.14, 7.29, 10.85], [-1.15, 5.18, 11.9], [0.95, 4.16, 12.92], [3.02, 3.07, 12.97], [-3.17, 5.19, 15.03], [-0.14, 7.3, 15.04], [-1.12, 5.23, 16.1], [-3.17, 3.97, 17.13], [2.91, 3.17, 17.13], [0.9, 5.05, 6.54], [0.01, 2.94, 6.84], [3.0, 5.08, 7.68], [-3.26, 4.16, 8.78], [-1.21, 3.0, 8.8], [0.97, 5.23, 10.82], [-0.09, 3.1, 10.85], [3.04, 5.18, 11.9], [-3.25, 4.14, 12.93], [-1.15, 3.07, 12.97], [1.01, 5.29, 14.99], [-0.01, 3.14, 15.01], [-1.0, 1.04, 16.11], [0.98, 4.36, 17.13], [-0.94, 3.1, 17.13], [-0.04, 4.19, 29.34], [-0.35, 2.42, 28.81], [-1.36, 5.49, 28.75], [1.5, 2.66, 28.33], [-0.68, 2.74, 27.02], [1.13, 3.03, 26.51], [-2.03, 4.08, 26.47], [0.86, 1.23, 25.96], [0.74, 3.41, 24.69], [0.47, 1.6, 24.17], [-0.61, 4.74, 24.17], [-1.96, 6.08, 23.64], [0.1, 1.97, 22.36], [1.91, 2.26, 21.82], [-1.25, 3.31, 21.86], [-2.6, 4.64, 21.31], [1.56, 2.62, 20.01], [-2.92, 4.98, 19.49], [0.2, 4.0, 19.58], [-1.15, 5.28, 19.02], [2.03, 6.28, 29.34], [1.72, 4.52, 28.81], [0.71, 7.58, 28.75], [3.57, 4.76, 28.33], [1.39, 4.84, 27.02], [3.2, 5.12, 26.51], [0.04, 6.17, 26.47], [2.93, 3.32, 25.96], [2.81, 5.5, 24.69], [2.54, 3.7, 24.17], [1.46, 6.84, 24.17], [0.11, 8.17, 23.63], [2.18, 4.07, 22.36], [3.98, 4.35, 21.81], [0.82, 5.4, 21.85], [-0.52, 6.74, 21.3], [3.61, 4.71, 20.0], [-0.88, 7.07, 19.43], [2.23, 6.03, 19.52], [-3.21, 3.22, 18.93]], "largest_force_eV_per_A": 0.013}, "run_times": ["structure search with the learned potential PET-MAD and D3 (70 atoms): 131 s on 16 vCPUs (AMD EPYC).", "r²SCAN+rVV10 relaxation of a slab in our DFT code, 3 runs (30 to 70 atoms): 62 to 234 s each on 16 vCPUs (AMD EPYC, Intel Xeon).", "r²SCAN+rVV10 single point of a slab in our DFT code, 3 runs (30 to 70 atoms): 29 to 161 s each on 16 vCPUs (AMD EPYC)."]}